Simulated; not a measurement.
{"formula": "LiCa2SiN3", "space_group": "P2_1/c", "property": "band gap", "method": {"name": "HSE06, without phonons or spin–orbit coupling, but for the values that name the coupling", "program": "dft"}, "notes": ["HSE06's band edges were sought on its k-mesh, at points where the ground state's bands lie at or near their edges, and where its own levels pointed to a narrower gap. So a place that symmetry doesn't fix is usually taken from those bands, and is only rough.", "Coordinates of k are in the reciprocal axes of the conventional cell."], "values": {"band_gap_eV": 4.01, "gap_type": "indirect", "valence_top_at": "near k = (0, 0.35, 0)", "conduction_bottom_at": "Γ", "least_direct_gap_eV": 4.08, "least_direct_gap_at": "Γ", "band_gap_with_spin_orbit_eV": 4.01}, "structure": {"cell": {"a": 6.214, "b": 5.935, "c": 9.608, "beta": 95.21}, "sites": [["Li", "4e", 0.1698, 0.1365, 0.0861], ["Ca", "4e", 0.0863, 0.6913, 0.169], ["Ca", "4e", 0.4457, 0.1313, 0.8413], ["Si", "4e", 0.3469, 0.5989, 0.9246], ["N", "4e", 0.2362, 0.0254, 0.275], ["N", "4e", 0.2382, 0.6374, 0.4512], ["N", "4e", 0.3562, 0.069, 0.5797]], "relaxed_in": "r²SCAN", "starting_structure": "a calculated one from the Materials Cloud three-dimensional crystals database, as copied in the data set Massive Atomic Diversity"}, "ground_state": {"method": "r²SCAN", "program": "dft", "energy_above_hull_meV_per_atom": 49, "band_gap_eV": 3.3, "magnetic_order": "none"}, "notes_on_the_results": {"notes": ["Spin–orbit coupling doesn't change the gap in r²SCAN on this structure, and so is taken not to change HSE06's."], "on_the_method": {"known_error": "In our tests on crystals other than halides to which it gave 4 to 6 eV, HSE06 missed 14 measured band gaps by 0.4 eV on average, nearly always too narrow, and 28 edges of absorption by as much, either way."}}, "run_times": {"this_property": ["HSE06 single point with band energies (28 atoms, 18 k-points, bands at 10 k-points): 47 s on 16 vCPUs (AMD EPYC).", "r²SCAN+SOC single point with band energies (28 atoms, 24 k-points, with a search for the band edges over many further k-points): 30 s on 16 vCPUs (AMD EPYC).", "Together these used 21 vCPU-minutes.", "Of these, the runs added for a study of the band edges with spin–orbit coupling (methods run: r²SCAN+SOC) used 8.0 vCPU-minutes.", "A calculation may also rest on runs that weren't added for it."]}}